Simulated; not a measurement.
{"reaction": "Sc(iBu)3 → ScH(iBu)2 + Me2C=CH2", "what": "β-Hydride elimination from iBu in triisobutylscandium, in the gas", "ligands": {"iBu": "isobutyl"}, "about": "Each species is calculated as one uncharged molecule in vacuum, in its lowest form found, whatever its form in a real solid, liquid or vapour. Molecules are chosen to fill series, and some have never been made.", "series": ["β-Hydride elimination from iBu in M(iBu)3, in the gas", "β-Hydride elimination from X in ScX3, in the gas"], "method": {"program": "The DFT code, in Gaussian basis sets, with all electrons and scalar relativity (X2C).", "structures": "Shapes, conformers and spins were searched with the learned potential OrbMol-v2. The lowest few of each spin were then relaxed in PBE0-D3(BJ), which also gave the harmonic vibrations. That used x2c-TZVPPall on C and H, and the energies' basis on other atoms.", "energies": "Single points on those structures, each with a search for lower electronic states, in x2c-TZVPPall (quadruple zeta from K on) with added diffuse functions, and with no counterpoise correction. Open shells are unrestricted, and so is a singlet where that lowers it. Each species has the spin that is lowest in ωB97M-V, which is the main method. ωB97M(2) is a double hybrid.", "CCSD(T)": "On restricted Hartree–Fock orbitals, in x2c-TZVPPall, plus MP2's change on going to x2c-QZVPPall with added diffuse functions. Hf to Hg instead have cc-pwCVTZ-PP and cc-pwCVQZ-PP, with core potentials. The valence is correlated, with any shells just under it, and the rest is frozen. It isn't extrapolated to a complete basis.", "thermal_terms": "An ideal gas at 1 bar, of rigid rotors with PBE0-D3(BJ)'s unscaled harmonic vibrations. The entropy of modes under about 100 cm⁻¹ is damped by Grimme's formula. Only one conformer counts, so entropies and free energies of floppy molecules are rough. All the methods share these terms, and the spin–orbit shift.", "charges_and_bond_orders": "Intrinsic charges and spin populations come from the DFT code's own form of intrinsic atomic orbitals, and bond orders are Wiberg–Mayer indices in similar orbitals.", "spin_orbit_coupling": "Only degenerate radicals' first-order lowering is counted, from their PBE0 orbitals, or for a free atom from the DFT code's built-in PBE atom."}, "check_against_measurements": "This kind of step is unchecked, as the check had no such case. On 16 measured enthalpies of reductive elimination (of H2, CH4, SiH4 or a halogen, mostly from groups 13 and 14), ωB97M-V is off by a mean of 11 kJ/mol (3.7%), and passes the marks that were set beforehand.", "check_of_the_search": "Of 139 random reactions that were searched again, with 2.5 times the effort and other random starts, 0 of 263 species and 2 of 32 saddles came out over 4 kJ/mol lower. The largest fall in a barrier was 41 kJ/mol (13%). The reaction enthalpies moved by a mean of 0.1 kJ/mol (0.04%). That leaves out 1 whose repeat hadn't ended.", "products_less_reactants": {"enthalpy_at_298_K_kJ_per_mol": {"ωB97M-V": 103.0, "PBE0-D3(BJ)": 110.3, "r²SCAN-D4": 106.7, "ωB97M(2)": 106.3, "CCSD(T)": 107.3}, "agreement": "The 5 values agree on its sign. They span 7 kJ/mol, or 7% of ωB97M-V's.", "its_parts_kJ_per_mol": {"ωB97M-V electronic energy": 118.2, "spin–orbit shift": 0.0, "PBE0-D3(BJ) zero-point energy": -15.0, "heating to 298 K": -0.3}, "PBE0-D3(BJ)_entropy_at_298_K_J_per_mol_K": 168, "ωB97M-V_Gibbs_energy_at_1_bar_kJ_per_mol": {"298 K": 53, "500 K": 15, "700 K": -22}, "D3(BJ)_dispersion's_part_of_PBE0's_value_kJ_per_mol": 21.7}, "barrier": {"path": "One step, in the reactant's spin, in which a hydrogen moves from the ligand's β carbon to the centre, through a four-membered ring. No other mechanism was searched, and one may be faster.", "search": "It's the lowest found in 48 tries with the learned potential OrbMol-v2, refined in PBE0-D3(BJ). Only the potential's own saddle, which lies close by, was followed downhill to both sides.", "check_against_measurements": "This reaction counts as unchecked, as the check had too few cases like it. A check on 9 measured activation energies (of β-hydride elimination from alkyls of B, Al and Ga, and of the decay of SiH4, Si2H6 and GeH4) missed its marks, as only 5 gave a saddle in PBE0. With ωB97M-V added for such saddles, 9 of the same cases give one, and ωB97M-V is off by a mean of 10 kJ/mol (6.3%), and most on Si2H6, whose saddle lies under its products. Its changes between like molecules are 83% off, and too few are clear for a verdict.", "notes": ["In enthalpy the saddle lies below the separate products, so parting those takes more than this barrier."], "from_the_separate_reactants_to_the_saddle_without_tunnelling": {"enthalpy_at_298_K_kJ_per_mol": {"ωB97M-V": 64.9, "PBE0-D3(BJ)": 65.7, "r²SCAN-D4": 59.7, "ωB97M(2)": 68.9, "CCSD(T)": 69.6}, "agreement": "The 5 values agree on its sign. They span 10 kJ/mol, or 15% of ωB97M-V's.", "its_parts_kJ_per_mol": {"ωB97M-V electronic energy": 78.8, "spin–orbit shift": 0.0, "PBE0-D3(BJ) zero-point energy": -13.6, "heating to 298 K": -0.2}, "PBE0-D3(BJ)_entropy_at_298_K_J_per_mol_K": -4, "ωB97M-V_Gibbs_energy_at_1_bar_kJ_per_mol": {"298 K": 66, "500 K": 67, "700 K": 67}, "D3(BJ)_dispersion's_part_of_PBE0's_value_kJ_per_mol": 1.2}, "saddle_in_PBE0-D3(BJ)": {"imaginary_wavenumber_cm⁻¹": 403, "breaking": [{"bond": "C–H", "length_Å": 1.951, "order": 0.2}, {"bond": "Sc–C", "length_Å": 2.389, "order": 0.32}], "forming": [{"bond": "Sc–H", "length_Å": 1.879, "order": 0.55}], "moving_hydrogen's_intrinsic_charge_e": -0.33, "centre's_intrinsic_charge_e": 1.22, "atoms_Å": "Sc 0.000 0.000 0.000; C -3.362 -1.123 0.825; C -2.042 -1.647 0.281; C -2.028 -3.168 0.228; C -1.648 -0.988 -1.035; H -3.354 -0.034 0.889; H -4.175 -1.415 0.156; H -3.577 -1.519 1.821; H -1.298 -1.392 1.098; H -2.199 -3.613 1.212; H -1.076 -3.545 -0.154; H -2.812 -3.518 -0.447; H -2.461 -0.394 -1.455; H -1.333 -1.721 -1.784; C 0.540 3.708 0.585; C -0.372 2.529 0.274; C -1.705 2.985 -0.300; C -0.550 1.553 1.428; H 1.508 3.365 0.954; H 0.085 4.327 1.362; H 0.714 4.332 -0.297; H 0.173 2.033 -0.596; H -1.574 3.583 -1.205; H -2.232 3.593 0.440; H -2.346 2.135 -0.547; H 0.195 1.715 2.214; H -1.546 1.615 1.869; C 2.989 -1.721 -1.040; C 2.464 -1.028 0.180; C 3.367 0.004 0.789; C 1.488 -1.615 0.941; H 3.808 -2.382 -0.735; H 2.224 -2.334 -1.516; H 3.374 -1.011 -1.769; H 1.602 0.328 -0.926; H 4.214 -0.512 1.256; H 3.753 0.691 0.038; H 2.860 0.578 1.566; H 1.026 -2.546 0.626; H 1.318 -1.294 1.966"}}, "rates": {"method": "Transition-state theory for this one path, with no tunnelling or recrossing. It's capped where the step or its reverse would outrun the collisions of hard spheres 5 Å across. It's the forward rate alone, in the high-pressure limit, so a small molecule at a reactor's pressure can be far slower, and a surface far faster. The rates aren't checked against measurements, and an error of 10 kJ/mol changes one 8-fold at 300 °C. The methods share their entropies, whose error can be tenfold too, and isn't in the spread.", "200 °C": {"log10_of_the_rate_per_s": {"ωB97M-V": 5.7, "PBE0-D3(BJ)": 5.6, "r²SCAN-D4": 6.2, "ωB97M(2)": 5.2, "CCSD(T)": 5.1}, "spread_across_methods_in_powers_of_ten": 1.1, "in_ωB97M-V": {"set_by": "the saddle", "ΔH_kJ_per_mol": 65, "log10_of_the_prefactor_of_exp(−ΔH/RT)_per_s": 12.8}}, "300 °C": {"log10_of_the_rate_per_s": {"ωB97M-V": 7.0, "PBE0-D3(BJ)": 6.9, "r²SCAN-D4": 7.5, "ωB97M(2)": 6.6, "CCSD(T)": 6.6}, "spread_across_methods_in_powers_of_ten": 0.9, "in_ωB97M-V": {"set_by": "the saddle", "ΔH_kJ_per_mol": 65, "log10_of_the_prefactor_of_exp(−ΔH/RT)_per_s": 12.9}}, "400 °C": {"log10_of_the_rate_per_s": {"ωB97M-V": 7.9, "PBE0-D3(BJ)": 7.9, "r²SCAN-D4": 8.3, "ωB97M(2)": 7.6, "CCSD(T)": 7.6}, "spread_across_methods_in_powers_of_ten": 0.8, "in_ωB97M-V": {"set_by": "the saddle", "ΔH_kJ_per_mol": 65, "log10_of_the_prefactor_of_exp(−ΔH/RT)_per_s": 13.0}}}, "species": [{"species": "Sc(iBu)3", "name": "triisobutylscandium", "formula": "C12H27Sc", "spin": "singlet", "starts_relaxed": {"by the learned potential": 56, "by DFT, until clearly higher": 2}, "in_PBE0-D3(BJ)": {"bonds_to_the_centre": [{"ligand": "iBu", "count": 3, "distances_Å": {"Sc–C": 2.188}, "bond_order": 0.7, "relaxed_force_constant_N_per_m": 160, "ligand's_intrinsic_charge_e": -0.43}], "angles_degrees": {"C–Sc–C": [117, 120, 121]}, "centre's_charge_e": {"intrinsic": 1.26, "Bader": 1.83}, "dipole_moment_D": 1.4, "highest_filled_level_eV": -5.83, "orbital_gap_eV": 5.23, "zero_point_energy_kJ_per_mol": 940.9, "entropy_at_298_K_J_per_mol_K": 597, "strongest_harmonic_infrared_bands_[cm⁻¹,km/mol]": [[2548, 208], [2562, 156], [3037, 175], [3112, 143], [3122, 134]], "atoms_Å": "Sc 0.000 0.000 0.000; C -2.510 -2.566 -0.338; C -1.062 -2.276 -0.707; C -0.345 -3.533 -1.179; C -0.915 -1.097 -1.656; H -3.008 -1.668 0.033; H -3.049 -2.907 -1.225; H -2.588 -3.339 0.431; H -0.579 -2.057 0.304; H -0.359 -4.321 -0.421; H 0.696 -3.324 -1.434; H -0.835 -3.914 -2.078; H -1.885 -0.740 -2.010; H -0.291 -1.335 -2.520; C -1.197 3.300 1.145; C -1.602 1.948 0.577; C -3.026 1.965 0.039; C -1.343 0.788 1.531; H -0.161 3.284 1.490; H -1.832 3.541 2.000; H -1.297 4.098 0.405; H -0.966 1.868 -0.365; H -3.161 2.731 -0.727; H -3.720 2.168 0.857; H -3.295 1.000 -0.396; H -0.885 1.127 2.463; H -2.259 0.243 1.766; C 2.023 -1.097 1.646; C 2.356 -0.789 0.185; C 3.754 -1.283 -0.166; C 2.068 0.675 -0.131; H 2.691 -0.527 2.296; H 1.005 -0.801 1.962; H 2.126 -2.158 1.876; H 1.683 -1.432 -0.443; H 4.492 -0.743 0.431; H 3.873 -2.354 0.025; H 3.971 -1.093 -1.218; H 2.509 1.331 0.624; H 2.451 0.950 -1.118"}}, {"species": "ScH(iBu)2", "name": "hydridodiisobutylscandium", "formula": "C8H19Sc", "spin": "singlet", "starts_relaxed": {"by the learned potential": 32, "by DFT, until clearly higher": 3}, "in_PBE0-D3(BJ)": {"bonds_to_the_centre": [{"ligand": "H", "count": 1, "distances_Å": {"Sc–H": 1.863}, "bond_order": 0.74, "relaxed_force_constant_N_per_m": 122, "ligand's_intrinsic_charge_e": -0.44}, {"ligand": "iBu", "count": 2, "distances_Å": {"Sc–C": 2.168}, "bond_order": 0.73, "relaxed_force_constant_N_per_m": 166, "ligand's_intrinsic_charge_e": -0.38}], "angles_degrees": {"C–Sc–C": [119], "C–Sc–H": [117, 124]}, "centre's_charge_e": {"intrinsic": 1.21, "Bader": 1.84}, "dipole_moment_D": 1.68, "highest_filled_level_eV": -6.09, "orbital_gap_eV": 5.31, "zero_point_energy_kJ_per_mol": 642.7, "entropy_at_298_K_J_per_mol_K": 475, "strongest_harmonic_infrared_bands_[cm⁻¹,km/mol]": [[305, 115], [471, 79], [616, 251], [1462, 520], [3036, 92]], "atoms_Å": "Sc 0.000 0.000 0.000; H 0.632 1.612 0.687; C -0.491 0.259 -2.772; C -1.386 0.989 -1.770; C -2.353 1.927 -2.479; C -2.015 -0.004 -0.801; H 0.265 -0.406 -2.313; H 0.051 0.952 -3.417; H -1.101 -0.402 -3.392; H -0.720 1.688 -1.189; H -1.831 2.655 -3.106; H -2.959 2.469 -1.753; H -3.028 1.347 -3.113; H -2.786 0.472 -0.187; H -2.444 -0.862 -1.323; C 0.913 -1.282 2.350; C 0.377 -2.107 1.181; C 0.235 -3.575 1.556; C 1.183 -1.816 -0.081; H 0.301 -1.397 3.246; H 1.934 -1.597 2.575; H 0.988 -0.197 2.149; H -0.692 -1.784 1.009; H -0.409 -3.714 2.429; H -0.183 -4.144 0.725; H 1.219 -3.989 1.785; H 0.958 -2.537 -0.872; H 2.256 -1.824 0.124"}}, {"species": "Me2C=CH2", "name": "isobutene", "formula": "C4H8", "smiles": "C=C(C)C", "spin": "singlet"}], "run_times": ["search over shapes, conformers and spins, with the learned potential OrbMol-v2, 3 runs (12 to 40 atoms): 18 to 792 s each on 4 vCPUs (AMD EPYC, Intel Xeon).", "PBE0-D3(BJ) relaxations and vibrations, in the DFT code, 2 runs (28 to 40 atoms): 250 to 499 s each on 16 vCPUs (AMD EPYC).", "single points in four functionals, with PBE0's charges and bond orders, in the DFT code, 3 runs (28 to 40 atoms): 149 to 331 s each on 16 vCPUs (AMD EPYC).", "PBE0-D3(BJ) relaxations and vibrations, in the DFT code (12 atoms): 16 s on 4 vCPUs (AMD EPYC).", "single points in four functionals, with PBE0's charges and bond orders, in the DFT code (12 atoms): 53 s on 4 vCPUs (AMD EPYC).", "CCSD(T) in a triple-zeta basis, and MP2 in a quadruple-zeta one, in the DFT code, 3 runs (28 to 40 atoms): 31 to 85 s each on one H200.", "CCSD(T) in a triple-zeta basis, and MP2 in a quadruple-zeta one, in the DFT code (12 atoms): 16 s on 8 vCPUs (AMD EPYC).", "search for the saddle point, with the learned potential OrbMol-v2 (40 atoms): 2,086 s on 4 vCPUs (AMD EPYC).", "PBE0-D3(BJ) saddle search and vibrations, in the DFT code (40 atoms): 402 s on 16 vCPUs (AMD EPYC)."]}